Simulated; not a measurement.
{"formula": "Ba2SrIn2Bi4", "space_group": "C2/m", "property": "plasma frequency and Fermi velocity", "method": {"name": "r²SCAN+rVV10", "program": "The DFT code and BoltzTraP2 26.3.1", "known_error": "In our tests on 28 metals, its plasma frequencies missed the measured ones by 13% in the median and were mostly too high, most of all in the magnets Fe and FeSn, at 1.7 and 2.6 times the measured."}, "notes": ["BoltzTraP2 interpolated the bands from 1376 irreducible k-points. The sums over the Fermi surface are at 300 K, without spin–orbit coupling. The plasma frequency is Drude's, unscreened. All electrons are taken to have one mean free path λ, which isn't calculated. Correlations that make electrons heavier are left out."], "values": {"plasma_frequency_eV": 2.9, "rms_fermi_velocity_1e5_m_per_s": 7.7, "resistivity_times_mean_free_path_1e-16_ohm_m2": 46.8, "lowest_plasma_frequency_eV": 0.76, "highest_plasma_frequency_eV": 3.58, "resistivity_times_mean_free_path_along_best_axis_1e-16_ohm_m2": 29.8, "resistivity_times_mean_free_path_along_worst_axis_1e-16_ohm_m2": 496}, "structure": {"cell": {"a": 17.301, "b": 5.227, "c": 7.636, "beta": 110.44}, "sites": [["Ba", "4i", 0.1333, 0, 0.6023], ["Sr", "2a", 0, 0, 0], ["In", "4i", 0.3359, 0, 0.9975], ["Bi", "4i", 0.2102, 0, 0.209], ["Bi", "4i", 0.4952, 0, 0.7144]], "relaxed_in": "r²SCAN+rVV10", "starting_structure": "a calculated one from the Alexandria database"}, "ground_state": {"method": "r²SCAN+rVV10", "program": "dft", "energy_above_hull_meV_per_atom": 0, "magnetic_order": "none"}, "notes_on_the_results": {"notes": ["The plasma frequency is 3.58 eV along b, 3.43 along c and 0.76 normal to the bc plane, with a root mean square of 2.90. On their own k-mesh, these sums have 0.19 states per eV and atom at the Fermi level.", "The resistivity times λ is 29.8 × 10⁻¹⁶ Ω m² along b, 35.0 along c and 496 normal to the bc plane, with a harmonic mean of 46.8.", "The remaining notes are on the crystal's structure and ground state.", "Spin–orbit coupling takes the ground state's density of states at the Fermi level from 0.20 to 0.24 per eV per atom."]}, "run_times": {"this_property": ["r²SCAN+rVV10 single point with band energies, 7 runs (9 atoms, 160 k-points): from 11 s (bands at 70 k-points) to 58 s (bands at 1,376 k-points) on 16 vCPUs (AMD EPYC), summing to 3.4 min.", "BoltzTraP2, band interpolation and Boltzmann transport, 4 runs (9 atoms, 3 bands): from 3 s (70 irreducible k-points) to 7 s (1,376 irreducible k-points) on 4 vCPUs (Intel Xeon), summing to 19 s.", "Together these used 56 vCPU-minutes."]}}